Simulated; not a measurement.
{"formula": "TlHgCl3", "space_group": "Pnma", "property": "an insulator's gap by self-consistent GW, the same whatever the starting functional", "method": {"name": "QSGW, starting from the crystal as relaxed in r²SCAN+rVV10", "program": "VASP 6.6.1; our DFT code", "as_run": ["QSGW, by VASP on top of our DFT code's G₀W₀, on the structure that r²SCAN+rVV10 relaxed in our DFT code, without spin–orbit coupling or phonons. Starting from HSE06, the levels and orbitals are iterated in both G and the screening."], "by_quantity": ["band gap, least direct gap: QSGW"], "in_general": "Quasiparticle self-consistent GW iterates the levels and orbitals until they reproduce themselves, so it doesn't depend on the starting functional. Its screening lacks the attraction between electrons and holes and is too weak, so its gaps were 0.55 eV wider than measured ones on average over 154 crystals (Großmann and colleagues, 2025). Spin–orbit coupling and phonons, which both narrow gaps, are left out. Our DFT code calculates the first step and VASP the further cycles. Our own scripts extrapolate the first step in plane waves and k-points, add the cycles' change, corrected for their coarse mesh, and interpolate onto denser bands."}, "notes": ["QSGW, by VASP on top of our DFT code's G₀W₀, on the structure that r²SCAN+rVV10 relaxed in our DFT code, without spin–orbit coupling or phonons. Starting from HSE06, the levels and orbitals are iterated in both G and the screening."], "structure": {"cell": {"a": 8.911, "b": 4.275, "c": 14.072}, "sites": [["Tl", "4c", 0.0601, 0.25, 0.1704], ["Hg", "4c", 0.3268, 0.25, 0.95], ["Cl", "4c", 0.2201, 0.25, 0.7909], ["Cl", "4c", 0.3441, 0.25, 0.5134], ["Cl", "4c", 0.4594, 0.25, 0.1044]], "relaxed_in": "r²SCAN+rVV10", "starting_structure": "a calculated one from the Materials Project"}, "values": {"band_gap_by_QSGW_in_eV": 5.07, "least_direct_gap_by_QSGW_in_eV": 5.07}, "notes_on_the_results": {"notes": ["Band gap by QSGW: 5.07 eV, direct, at the zone-boundary point k = (0, 0, 0.5). Other k-points, in another valley or along a flat band, lie so near an edge in energy that whether the gap is direct is too close to tell. Taken at face value, the valence band is 0.01 eV lower at a point near k = (0.25, 0, 0) than at the zone-boundary point k = (0, 0, 0.5). Here k is in the reciprocal axes of the conventional cell.", "Between the two edge states HSE06 gives a gap of 3.46 eV, one step of GW from it gives 4.62 and QSGW gives 5.07.", "Spin–orbit coupling narrows r²SCAN's gap by 0.03 eV, which isn't included."], "on_the_method": {"caveats": ["The numerical error is about ±0.12 eV, its largest part from the first step's extrapolations."], "uncertainty_of_the_calculation": {"band gap": "0.12 eV"}}}, "run_times": {"this_calculation": ["Our DFT code, G₀W₀@HSE06 quasiparticle energies with their ground state, 2 runs (20 atoms, 1,325 bands, 100 eV screening cutoff): 56 s (6 k-points) and 98 s (12 k-points) on 16 vCPUs (AMD EPYC).", "Our DFT code, G₀W₀@r²SCAN quasiparticle energies with their ground state, 2 runs (20 atoms, 2 k-points): 26 s (1,325 bands, 100 eV screening cutoff) and 42 s (1,434 bands, 105 eV screening cutoff) on 4 vCPUs (AMD EPYC).", "Our DFT code, G₀W₀@r²SCAN quasiparticle energies with their ground state (20 atoms, 2 k-points, 2,704 bands, 165 eV screening cutoff): 61 s on 16 vCPUs (AMD EPYC).", "Our DFT code, G₀W₀@r²SCAN quasiparticle energies with their ground state (20 atoms, 2 k-points, 5,227 bands, 260 eV screening cutoff): 90 s on 60 vCPUs (AMD EPYC).", "Our DFT code, r²SCAN+rVV10 single point with band energies, 2 runs (20 atoms, 16 k-points): 9 s (bands at 5 k-points) and 13 s (bands at 1 k-point) on 4 vCPUs (AMD EPYC).", "Our DFT code, r²SCAN single point, 2 runs (20 atoms): 16 s (16 k-points) and 35 s (72 k-points) on 4 vCPUs (AMD EPYC).", "Our DFT code, r²SCAN single point with band energies (20 atoms, 16 k-points, bands at 60 k-points): 21 s on 16 vCPUs (AMD EPYC).", "Our DFT code, r²SCAN single point with band energies, 3 runs (20 atoms, 16 k-points): from 8 s (bands at 2 k-points) to 25 s (bands at 17 k-points) on 4 vCPUs (AMD EPYC), summing to 53 s.", "Our DFT code, r²SCAN+SOC single point with band energies (20 atoms, 16 k-points, with a search for the band edges over many further k-points): 36 s on 16 vCPUs (AMD EPYC)."]}}